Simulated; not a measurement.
{"formula": "La3IrZn", "space_group": "Fmmm", "property": "electric field gradients and quadrupole couplings", "method": {"name": "r²SCAN", "program": "dft", "known_error": "These runs use's own PAW data, which differ from the ground state's."}, "notes": ["The gradients are for atoms at rest. Vzz is the tensor's principal value of largest size. A coupling is the size of eQVzz/h, for the isotope's tabulated quadrupole moment Q (Stone, IAEA, INDC(NDS)-0833, 2021). A site's number counts its element's sites in the structure's order.", "Spin–orbit coupling is left out, which can move the gradients at and beside Ir. In our tests it moved some heavy elements' by next to nothing, and Bi's in Bi₂Se₃ by over half."], "caution": "Some of these results are doubtful; see the notes after them.", "structure": {"cell": {"a": 6.607, "b": 9.783, "c": 16.586}, "sites": [["La", "8i", 0, 0, 0.2006], ["La", "16m", 0, 0.193, 0.4019], ["Ir", "8f", 0.25, 0.25, 0.25], ["Zn", "8g", 0.1853, 0, 0]], "relaxed_in": "r²SCAN", "starting_structure": "a calculated one from the Alexandria database"}, "values": {"sites": {"La1": {"Vzz_1e21_V_per_m2": 6.64, "asymmetry": 0.4, "isotope": "139La", "quadrupole_coupling_size_MHz": 33.1, "highest_NQR_line_MHz": 6.97}, "La2": {"Vzz_1e21_V_per_m2": 3.08, "asymmetry": 0.61, "isotope": "139La", "quadrupole_coupling_size_MHz": 15.3, "highest_NQR_line_MHz": 3.16}, "Ir": {"Vzz_1e21_V_per_m2": 6.74, "asymmetry": 0.23, "Vzz_axis": "along b", "isotope": "191Ir", "quadrupole_coupling_size_MHz": 133, "highest_NQR_line_MHz": 67.1}, "Zn": {"Vzz_1e21_V_per_m2": 0.87, "asymmetry": 0.57, "isotope": "67Zn", "quadrupole_coupling_size_MHz": 2.56, "highest_NQR_line_MHz": 0.727}}}, "ground_state": {"method": "r²SCAN", "program": "dft", "energy_above_hull_meV_per_atom": 59, "magnetic_order": "none"}, "notes_on_the_results": {"notes": ["By Löwdin's projections in the DFT code, Ir's d orbitals hold 8.04 electrons, and dxy + dx²−y² − (dxz + dyz)/2 − dz² is −0.10, with z along the axis of Vzz. These counts move charge from anions to cations, so they compare only between sites with like neighbours, and to about 0.03 electron. A positive imbalance makes Vzz more positive, but uneven p orbitals, which aren't counted, often outweigh it.", "The gradient at Ir is less sure than the known error says.", "At La1, La2 and Zn, a coarser mesh of k-points may change the gradient by up to a quarter, or by 0.04 × 10²¹ V/m² where it is small."]}, "run_times": {"this_property": ["r²SCAN single point with electric field gradients (10 atoms, 1,500 k-points): 2.4 min on 4 vCPUs (Intel Xeon).", "r²SCAN single point with electric field gradients on a coarser k-mesh as a check (10 atoms, 720 k-points): 83 s on 4 vCPUs (Intel Xeon).", "r²SCAN single point (10 atoms, 300 k-points): 42 s on 4 vCPUs (AMD EPYC).", "Together these used 18 vCPU-minutes."]}}